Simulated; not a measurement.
{"title": "On LaCl₃(10-10), Al(CH₃)₃ hands one CH₃ to one La atom, and leaves with one of the surface's halogen atoms", "sort": "barrier of a ligand exchange", "process": "A model of a step in thermal atomic layer etching. Materials and reagents are varied systematically, so this pair needn't be a known or workable etch.", "equation": "Cl* + Al(CH₃)₃ → CH₃* + AlCl(CH₃)₂", "notation": "A star marks what is bound to the surface. Each gas is the one written molecule, though some would condense or form dimers, as those of Al and Ga do strongly.", "surface": "LaCl₃(10-10). The reacting atom is one of the top La atoms, chosen for its low coordination. It starts with 8 Cl as neighbours, of which no Cl is terminal. Only paths that hand the ligand to that atom were searched.", "series": [{"series": "On chlorides, heavier halides and chlorinated surfaces, Al(CH₃)₃ hands one CH₃ to a metal atom, and leaves with one of the surface's halogen atoms", "what_changes": "the surface", "here": "LaCl₃(10-10)"}, {"series": "On LaCl₃(10-10), a reagent hands one CH₃ to one La atom, and leaves with one of the surface's halogen atoms", "what_changes": "the reagent", "here": "Al(CH₃)₃"}], "method": {"slab": "The slab was cut from the crystal, at r²SCAN+rVV10's lattice, as a stoichiometric and nonpolar one whose ending the learned potential PET-MAD chose. Both its sides were relaxed in r²SCAN+rVV10 before its lowest atoms were held. For this record DFT relaxed all but the 24 held atoms of the slab's 96 (La₂₄Cl₇₂), in a periodic cell of 14.92 by 15.09 Å at 60° (1.96 nm²) that is 30 Å high.", "dft": "Plane-wave PAW DFT in our DFT code, with a cutoff of 510 eV (around which the plane waves fade out), the Γ point alone, Gaussian smearing of 0.02 eV and a dipole correction. Each gas is one molecule in a box, at the same cutoff. Structures were converged on r²SCAN+rVV10's own forces, to 0.03 eV/Å unless a doubt says otherwise, by our optimiser, in which a learned potential only chooses the next point. Each energy is then a single point with a search for lower electronic states, magnetic ones included. The values in HSE06-D3(BJ), rev-vdW-DF2, RPBE and ωB97M-V are such single points on r²SCAN+rVV10's structures, and not those methods' own minima or saddles. RPBE has no dispersion term, so can put a state that dispersion binds, as it does a large adsorbed molecule, far too high. VASP 6.6.1 repeated r²SCAN+rVV10's single points, with its own PAW datasets and a cutoff of 600 eV.", "search": "Paths were searched with the potential PET-MAD (PET-MAD-S 1.6, learned from r²SCAN without spin), with D3(BJ) added. From 48 choices of reacting atoms it relaxed 238 poses with the bonds half made, tried to climb from 45 of them to saddles, and drove the bonds from 20 other starts, and found 27 paths, repeats included. 2 of the lowest paths were then tried in DFT. The record gives one that runs downhill from the gas if there is one, and otherwise the lowest, preferring those without side reactions. Each saddle has a negative curvature in DFT, and was followed down on both sides. A lower path, or another reaction altogether, may exist. Any barrier between the gas and the path's start wasn't searched for in DFT. Where a path's products lie above its saddle, it was ranked mostly by their energy in the potential. The potential also searched for deeper bound states, from about 30 starts in which the ligand had already passed. By the potential, none was deep enough for its rise to the products to exceed the path's largest.", "zero_point_terms": "They are harmonic, from the vibrations of 17 atoms at and around the reacting bonds, with all the others held.", "warnings": "The optimiser's points go through the program's interface for dynamics, which can warn of a trajectory's energy whenever the search jumps to an unrelated structure. A real change of electronic state at a given structure shows against its single point, and is then listed as a doubt."}, "known_errors": ["This sort missed our check against the temperatures at which chlorosilanes begin to exchange Cl for F on fluoride powders, which tests only an order. Over 14 cases, the path's highest point over the free reagent in r²SCAN+rVV10 put 16 of 22 like pairs (73%) in the measured order, where the mark was 75% and chance gives 50%. No other reagent or sort of surface was tested. Si(CH₃)₄, which doesn't react, lay above SiCl₄ on 5 of the 5 fluorides that have both values, where the mark was 5 of 6. No single step's measured barrier was found.", "A search with twice the effort and another seed led DFT to a highest saddle or a product over 0.1 eV lower in 8 of 28 repeated cases (by up to 1.19 eV), and to another sort of outcome in 3. On bare oxides alone, it found a lower one in 4 of 7. A finer k-mesh changed 14 cases' energies by 0.003 eV on average (0.4% of their mean size), and by at most 0.01.", "Molecules and crystals passed our check of the changes between like cases, against measured or tabulated enthalpies, which include the vibrations that these energies lack. r²SCAN+rVV10's mean errors, with their shares of the enthalpies' mean size, were 0.17 eV (5%) for 19 sublimations of halides, 0.10 eV (9%) for 13 gaseous dimers and adducts, 0.31 eV (33%) for 9 gas reactions that each exchange two to four F for Cl (half of it from InF₃ alone) and 0.33 eV (35%) for 4 reactions that form gaseous acetylacetonates. In the first two groups its values mostly lie above the enthalpies. On r²SCAN+rVV10's structures the four shares were 4, 8, 50 and 52% in HSE06-D3(BJ); 11, 10, 39 and 46% in rev-vdW-DF2; 43, 42, 41 and 53% in RPBE; 4, 5, 35 and 24% in ωB97M-V.", "Energies are electronic ones, extrapolated to no smearing, with no zero-point, thermal or entropy terms and no spin–orbit coupling. They hold for this slab and coverage, and the slab's size wasn't varied for this case."], "reacting_bonds": {"site_and_mechanism": "Al goes to a bridging Cl of the same La atom", "bonds_to_form": ["C106–La22", "Al97–Cl76"], "bonds_to_break": ["Al97–C106"], "bonds_free_to_break_or_stay": ["Cl76–La22"]}, "outcome": "One saddle was found on the path. The step's largest rise is from the path's start to the products apart.", "values": [{"quantity": "barrier", "definition": "The energy of the saddle less that of the path's start.", "eV": {"r²SCAN+rVV10": 1.44, "HSE06-D3(BJ)": 1.41, "rev-vdW-DF2": 1.41, "RPBE": 1.38, "ωB97M-V": 1.52, "r²SCAN+rVV10 in VASP": 1.44}, "agreement": "The slab's 4 methods with dispersion span 0.11 eV, or 8% of r²SCAN+rVV10's value.", "zero_point_term_to_add_eV": {"r²SCAN+rVV10": 0.0}}, {"quantity": "saddle's energy from the gas", "definition": "The energy of the saddle less that of the reactants apart. It's negative where the saddle lies below the gas's level.", "eV": {"r²SCAN+rVV10": 0.44, "HSE06-D3(BJ)": 0.38, "rev-vdW-DF2": 0.59, "RPBE": 1.52, "ωB97M-V": 0.48, "r²SCAN+rVV10 in VASP": 0.43}, "agreement": "The slab's 4 methods with dispersion agree on the sign, and span 0.21 eV, or 48% of r²SCAN+rVV10's value. RPBE, without dispersion, has the same sign as r²SCAN+rVV10.", "zero_point_term_to_add_eV": {"r²SCAN+rVV10": 0.06}}, {"quantity": "reverse barrier", "definition": "The energy of the saddle less that of the path's end.", "eV": {"r²SCAN+rVV10": 0.06, "HSE06-D3(BJ)": 0.08, "rev-vdW-DF2": 0.07, "RPBE": 0.08, "ωB97M-V": 0.04, "r²SCAN+rVV10 in VASP": 0.06}, "agreement": "The slab's 4 methods with dispersion span 0.04 eV.", "zero_point_term_to_add_eV": {"r²SCAN+rVV10": 0.0}}, {"quantity": "largest rise", "definition": "Each method's own largest rise from one state to a later one, between the reactants and the products, among the states that it calculated. In r²SCAN+rVV10 it's from the path's start to the products apart.", "eV": {"r²SCAN+rVV10": 2.0, "HSE06-D3(BJ)": 2.08, "rev-vdW-DF2": 1.81, "RPBE": 1.52, "ωB97M-V": 2.09, "r²SCAN+rVV10 in VASP": 2.01}, "agreement": "The slab's 4 methods with dispersion span 0.28 eV, or 14% of r²SCAN+rVV10's value.", "zero_point_term_to_add_eV": {"r²SCAN+rVV10": -0.07}}, {"quantity": "adsorption energy", "definition": "The energy of the path's start less that of the reactants apart. It's negative where the gas binds. That state is a chemically bound adduct, with Al97–Cl89 formed. Only places near the reacting sites were searched.", "eV": {"r²SCAN+rVV10": -1.0, "HSE06-D3(BJ)": -1.03, "rev-vdW-DF2": -0.82, "RPBE": 0.14, "ωB97M-V": -1.05, "r²SCAN+rVV10 in VASP": -1.01}, "agreement": "The slab's 4 methods with dispersion agree on the sign, and span 0.23 eV, or 23% of r²SCAN+rVV10's value. RPBE, without dispersion, has the opposite sign to r²SCAN+rVV10.", "zero_point_term_to_add_eV": {"r²SCAN+rVV10": 0.06}}, {"quantity": "reaction energy", "definition": "The energy of the products apart less that of the reactants apart. It's negative where the step releases energy. The surface after was relaxed from this path's end, and may not be in its lowest form.", "eV": {"r²SCAN+rVV10": 1.0, "HSE06-D3(BJ)": 1.05, "rev-vdW-DF2": 0.99, "RPBE": 0.99, "ωB97M-V": 1.04, "r²SCAN+rVV10 in VASP": 1.0}, "agreement": "The slab's 4 methods with dispersion agree on the sign, and span 0.06 eV, or 6% of r²SCAN+rVV10's value. RPBE, without dispersion, has the same sign as r²SCAN+rVV10.", "zero_point_term_to_add_eV": {"r²SCAN+rVV10": -0.01}}, {"quantity": "reaction energy before anything leaves", "definition": "The energy of the path's end less that of the reactants apart.", "eV": {"r²SCAN+rVV10": 0.38, "HSE06-D3(BJ)": 0.3, "rev-vdW-DF2": 0.53, "RPBE": 1.44, "ωB97M-V": 0.44, "r²SCAN+rVV10 in VASP": 0.37}, "agreement": "The slab's 4 methods with dispersion agree on the sign, and span 0.23 eV, or 61% of r²SCAN+rVV10's value. RPBE, without dispersion, has the same sign as r²SCAN+rVV10.", "zero_point_term_to_add_eV": {"r²SCAN+rVV10": 0.07}}, {"quantity": "desorption energy of what leaves", "definition": "The energy of the products apart less that of the path's end. It includes the surface's relaxation afterwards, and no barrier to it was searched for.", "eV": {"r²SCAN+rVV10": 0.62, "HSE06-D3(BJ)": 0.75, "rev-vdW-DF2": 0.46, "RPBE": -0.44, "ωB97M-V": 0.6, "r²SCAN+rVV10 in VASP": 0.63}, "agreement": "The slab's 4 methods with dispersion agree on the sign, and span 0.29 eV, or 47% of r²SCAN+rVV10's value. RPBE, without dispersion, has the opposite sign to r²SCAN+rVV10.", "zero_point_term_to_add_eV": {"r²SCAN+rVV10": -0.08}}], "rate_constants": {"about": "log₁₀ of rates in s⁻¹ over one saddle at one site, by harmonic transition-state theory. Each takes its method's energies, and r²SCAN+rVV10's quantum vibrations of the atoms that the zero-point terms cover, with those under 50 cm⁻¹ raised to that. The spread is that of the methods with dispersion. It isn't the whole error, since tunnelling, other paths, anharmonic motion and the other atoms' entropy are left out. None is given where a barrier is too low for the theory, or from a molecule that the method binds by under 3kT. They haven't been checked against measurements, and aren't rates of growth or etching.", "tables": [{"of": "From the gas over the saddle. It's for a free site and an ideal gas at 1 Torr, and holds while adsorbed molecules mostly desorb again. None is given where they would mostly fill the site. The products lie above this saddle, so the whole step can be far slower.", "rates": [{"celsius": 150, "log10_per_second": {"r²SCAN+rVV10": -7.2, "HSE06-D3(BJ)": -6.5, "rev-vdW-DF2": -9.0, "RPBE": -20.1, "ωB97M-V": -7.7}, "spread_in_decades": 2.5}, {"celsius": 250, "log10_per_second": {"r²SCAN+rVV10": -6.0, "HSE06-D3(BJ)": -5.5, "rev-vdW-DF2": -7.5, "RPBE": -16.5, "ωB97M-V": -6.4}, "spread_in_decades": 2.0}, {"celsius": 350, "log10_per_second": {"r²SCAN+rVV10": -5.2, "HSE06-D3(BJ)": -4.7, "rev-vdW-DF2": -6.5, "RPBE": -14.0, "ωB97M-V": -5.5}, "spread_in_decades": 1.8}]}, {"of": "From the path's start over the saddle. The molecule can desorb instead, so this doesn't rank gases by how readily they react. The products lie above this saddle, so the whole step can be far slower.", "rates": [{"celsius": 150, "log10_per_second": {"r²SCAN+rVV10": -5.0, "HSE06-D3(BJ)": -4.7, "rev-vdW-DF2": -4.7, "RPBE": null, "ωB97M-V": -6.0}, "spread_in_decades": 1.3}, {"celsius": 250, "log10_per_second": {"r²SCAN+rVV10": -1.7, "HSE06-D3(BJ)": -1.4, "rev-vdW-DF2": -1.5, "RPBE": null, "ωB97M-V": -2.6}, "spread_in_decades": 1.2}, {"celsius": 350, "log10_per_second": {"r²SCAN+rVV10": 0.5, "HSE06-D3(BJ)": 0.8, "rev-vdW-DF2": 0.7, "RPBE": null, "ωB97M-V": -0.2}, "spread_in_decades": 1.0}]}, {"of": "Backwards from the path's end over the saddle. The molecule can desorb instead, so this doesn't rank gases by how readily they react.", "rates": [{"celsius": 150, "log10_per_second": {"r²SCAN+rVV10": 11.8, "HSE06-D3(BJ)": 11.5, "rev-vdW-DF2": 11.7, "RPBE": null, "ωB97M-V": 12.0}, "spread_in_decades": 0.5}, {"celsius": 250, "log10_per_second": {"r²SCAN+rVV10": 11.9, "HSE06-D3(BJ)": 11.7, "rev-vdW-DF2": 11.9, "RPBE": null, "ωB97M-V": 12.1}, "spread_in_decades": 0.4}, {"celsius": 350, "log10_per_second": {"r²SCAN+rVV10": 12.0, "HSE06-D3(BJ)": 11.8, "rev-vdW-DF2": 12.0, "RPBE": null, "ωB97M-V": 12.2}, "spread_in_decades": 0.4}]}]}, "notes": ["The potential also found a route to the products apart with no saddle, whose top it puts at +0.7 eV, so the gas may be able to leave without crossing this one."], "states": {"about": "All of these are r²SCAN+rVV10's, unless a key names another method. An atom's number is its place in the cell, and a bonded neighbour is any atom within about 1.3 times the sum of the covalent radii, which at a saddle can be a mere contact. Energies count from the surface before the step, with any arriving gas far away. An imaginary wavenumber is from DFT's curvature along a direction that the optimiser's model gave, so its size is a lower limit. Stiff vibrations are the harmonic ones above 1300 cm⁻¹, of the atoms around the reacting bonds alone. A slab's gap and edges are those of the whole thin slab at its k-points, surface states and underside included, so they aren't the material's own. Where a molecule has no bound empty level, its LUMO is a state of its box. The dipole is the whole cell's, and is positive where its positive end is on top.", "in_order": [{"state": "the surface before the step", "is": "a minimum", "lengths_Å": {"Cl76–La22": 3.0}, "bonded_neighbours_Å": {"La22": "8 Cl at 2.87 to 3.00", "Cl76": "La16 2.95, La22 3.00, La20 3.00"}, "bader_charges_e": {"La22": 2.14, "Cl76": -0.72}, "gap_eV": {"r²SCAN+rVV10": 4.34, "HSE06-D3(BJ)": 5.71}, "band_edges_from_the_vacuum_eV": {"r²SCAN+rVV10": {"highest_filled": -8.01, "lowest_empty": -3.68}, "HSE06-D3(BJ)": {"highest_filled": -8.57, "lowest_empty": -2.87}}, "dipole_e_Å": -0.01}, {"state": "the arriving gas", "is": "a molecule of AlC₃H₉", "lengths_Å": {"Al97–C106": 1.95}, "bonded_neighbours_Å": {"Al97": "C106 1.95, C98 1.95, C102 1.95", "C106": "H109 1.09, H107 1.10, H108 1.10, Al97 1.95"}, "bader_charges_e": {"Al97": 2.35, "C106": -0.75}, "homo_lumo_gap_eV": {"r²SCAN+rVV10": 5.77, "HSE06-D3(BJ)": 6.42}}, {"state": "the path's start", "is": "a minimum", "energy_eV": -1.0, "lengths_Å": {"C106–La22": 3.08, "Al97–Cl76": 3.48, "Al97–C106": 2.0, "Cl76–La22": 2.97}, "bonded_neighbours_Å": {"La22": "8 Cl at 2.88 to 3.02, C106 3.08", "Cl76": "La16 2.90, La20 2.97, La22 2.97", "Al97": "C98 1.95, C102 2.00, C106 2.00, Cl89 2.36", "C106": "H107 1.10, H108 1.10, H109 1.10, Al97 2.00, La22 3.08"}, "bader_charges_e": {"La22": 2.15, "Cl76": -0.72, "Al97": 2.39, "C106": -0.75, "sum over the atoms from the gas": 0.07}, "gap_eV": {"r²SCAN+rVV10": 3.02, "HSE06-D3(BJ)": 4.49}, "dipole_e_Å": 0.08, "other_bonds_since_the_reactants": "La20–C102 and Cl89–Al97 formed"}, {"state": "the saddle", "is": "a saddle", "energy_eV": 0.44, "lengths_Å": {"C106–La22": 2.48, "Al97–Cl76": 2.39, "Al97–C106": 2.9, "Cl76–La22": 3.13}, "angles_deg": {"Al97–C106–La22": 93, "Cl76–La22–C106": 71, "C106–Al97–Cl76": 76, "La22–Cl76–Al97": 89}, "imaginary_wavenumber_per_cm": 82, "bonded_neighbours_Å": {"La22": "C106 2.48, 8 Cl at 2.94 to 3.24", "Cl76": "Al97 2.39, La20 3.09, La22 3.13, La16 3.34", "Al97": "C98 1.94, C102 1.98, Cl89 2.26, Cl76 2.39", "C106": "H108 1.09, H109 1.09, H107 1.10, La22 2.48"}, "bader_charges_e": {"La22": 2.06, "Cl76": -0.82, "Al97": 2.39, "C106": -0.52}, "gap_eV": {"r²SCAN+rVV10": 2.3, "HSE06-D3(BJ)": 3.64}, "dipole_e_Å": 0.11, "other_bonds_since_the_reactants": "La20–C102, La20–H105 and Cl89–Al97 formed"}, {"state": "the path's end", "is": "a minimum", "energy_eV": 0.38, "lengths_Å": {"C106–La22": 2.44, "Al97–Cl76": 2.34, "Al97–C106": 3.31, "Cl76–La22": 3.24}, "bonded_neighbours_Å": {"La22": "C106 2.44, Cl85 2.94, Cl57 2.96, Cl77 2.96, Cl65 3.04, Cl56 3.04, Cl75 3.09, Cl76 3.24", "Cl76": "Al97 2.34, La20 3.12, La22 3.24, La16 3.24", "Al97": "C98 1.93, C102 1.95, Cl89 2.28, Cl76 2.34", "C106": "H107 1.09, H108 1.09, H109 1.10, La22 2.44"}, "bader_charges_e": {"La22": 2.03, "Cl76": -0.82, "Al97": 2.39, "C106": -0.47}, "gap_eV": {"r²SCAN+rVV10": 2.02, "HSE06-D3(BJ)": 3.38}, "dipole_e_Å": 0.11, "other_bonds_since_the_reactants": "La20–C102 and Cl89–Al97 formed, and La22–Cl89 parted"}, {"state": "the surface after the step", "is": "a minimum", "lengths_Å": {"C106–La22": 2.77}, "stiff_vibrations_per_cm": [1440, 1442, 2892, 2951, 3017], "bonded_neighbours_Å": {"La22": "C106 2.77, Cl77 2.89, Cl85 2.90, Cl75 2.92, Cl65 2.93, Cl89 2.95, Cl56 3.00, Cl57 3.07", "C106": "H109 1.10, H107 1.11, H108 1.11, La20 2.67, La22 2.77"}, "bader_charges_e": {"La22": 2.12, "C106": -0.53}, "gap_eV": {"r²SCAN+rVV10": 3.35, "HSE06-D3(BJ)": 4.67}, "band_edges_from_the_vacuum_eV": {"r²SCAN+rVV10": {"highest_filled": -6.85, "lowest_empty": -3.5}, "HSE06-D3(BJ)": {"highest_filled": -7.35, "lowest_empty": -2.69}}, "dipole_e_Å": 0.18, "other_bonds_since_the_reactants": "La16–Cl89, La20–C106 and La20–H108 formed"}, {"state": "the leaving gas", "is": "a molecule of AlC₂H₆Cl", "lengths_Å": {"Al97–Cl76": 2.11}, "bonded_neighbours_Å": {"Cl76": "Al97 2.11", "Al97": "C98 1.94, C102 1.94, Cl76 2.11"}, "bader_charges_e": {"Cl76": -0.85, "Al97": 2.36}, "homo_lumo_gap_eV": {"r²SCAN+rVV10": 5.82, "HSE06-D3(BJ)": 6.49}}]}, "structures": {"about": "Positions in Å of the reacting groups and the atoms that hold them, with the vacuum along +z. The minima and saddles are r²SCAN+rVV10's. The slab is periodic in its plane, so two bonded atoms may be printed a cell apart.", "the path's start": "La16 14.92 3.28 14.05; La20 11.22 5.54 16.32; La22 11.23 1.02 16.33; Cl76 13.15 3.28 16.35; Cl89 9.97 3.28 17.84; Al97 11.66 3.26 19.49; C98 10.68 3.23 21.18; H99 10.04 4.11 21.30; H100 10.03 2.35 21.27; H101 11.35 3.21 22.04; C102 12.52 5.02 19.10; H103 11.82 5.87 19.14; H104 13.17 5.22 19.97; H105 13.21 5.16 18.26; C106 12.53 1.51 19.07; H107 13.21 1.38 18.22; H108 13.20 1.34 19.93; H109 11.85 0.65 19.13", "the saddle": "La16 14.97 3.27 14.07; La20 11.17 5.64 16.33; La22 11.21 0.93 16.52; Cl76 13.16 3.35 16.88; Cl89 10.13 3.48 18.21; Al97 12.21 3.74 19.04; C98 12.71 3.16 20.82; H99 12.63 4.03 21.48; H100 12.09 2.36 21.22; H101 13.74 2.82 20.85; C102 12.55 5.69 19.03; H103 11.93 6.12 19.82; H104 13.57 5.64 19.43; H105 12.64 6.48 18.28; C106 12.21 0.86 18.79; H107 12.41 -0.21 18.69; H108 13.16 1.28 19.11; H109 11.50 0.93 19.63", "the path's end": "La16 14.96 3.27 14.07; La20 11.18 5.69 16.32; La22 11.20 0.87 16.50; Cl76 13.23 3.38 16.80; Cl89 10.46 3.69 18.45; Al97 12.66 3.99 18.99; C98 13.60 3.11 20.43; H99 13.93 3.88 21.13; H100 13.00 2.38 20.98; H101 14.48 2.59 20.07; C102 12.85 5.94 19.04; H103 12.67 6.08 20.12; H104 13.90 6.20 18.86; H105 12.24 6.72 18.60; C106 12.21 0.72 18.72; H107 12.29 -0.34 18.97; H108 13.23 1.13 18.78; H109 11.60 1.18 19.51"}, "run_times": ["search for a molecule's low forms with the learned potential OrbMol-v2, 2 runs (10 to 13 atoms): 18 to 21 s each on 8 vCPUs (AMD EPYC).", "search for the step's paths with the learned potential PET-MAD and D3(BJ) (109 atoms): 2,914 s on 16 vCPUs (AMD EPYC).", "r²SCAN+rVV10 relaxation in our DFT code, with the learned potential PET-MAD choosing the steps, 10 runs (96 to 109 atoms): 42 to 392 s each on 16 vCPUs (AMD EPYC, Intel Xeon).", "r²SCAN+rVV10 single point in our DFT code, with a search for lower electronic states, 13 runs (96 to 109 atoms): 62 to 339 s each on 16 vCPUs (AMD EPYC, AMD EPYC 9755, Intel Xeon, Intel Xeon Platinum 8375C).", "r²SCAN+rVV10 relaxation of a molecule in our DFT code, with the learned potential PET-MAD choosing the steps, 3 runs (10 to 13 atoms): 36 to 59 s each on 8 vCPUs (AMD EPYC, Intel Xeon).", "r²SCAN+rVV10 single point of a molecule in our DFT code, with a search for lower electronic states, 5 runs (10 to 13 atoms): 25 to 54 s each on 8 vCPUs (AMD EPYC, AMD EPYC 9755).", "r²SCAN+rVV10 search for saddles and their ends in our DFT code, with the learned potential PET-MAD choosing the steps (109 atoms): 1,384 s on 16 vCPUs (Intel Xeon).", "rev-vdW-DF2 single point of a molecule in our DFT code, with a search for lower electronic states, 4 runs (10 to 13 atoms): 32 to 60 s each on 8 vCPUs (AMD EPYC, Intel Xeon).", "RPBE single point of a molecule in our DFT code, with a search for lower electronic states, 4 runs (10 to 13 atoms): 11 to 19 s each on 8 vCPUs (AMD EPYC, AMD EPYC 9755).", "HSE06-D3(BJ) single point of a molecule in our DFT code, with a search for lower electronic states, 4 runs (10 to 13 atoms): 23 to 41 s each on 8 vCPUs (AMD EPYC, AMD EPYC 9755).", "ωB97M-V single point of a molecule in our DFT code, with a search for lower electronic states, 2 runs (10 to 13 atoms): 69 to 90 s each on 8 vCPUs (AMD EPYC, AMD EPYC 9755).", "rev-vdW-DF2 single point in our DFT code, with a search for lower electronic states, 3 runs (96 to 99 atoms): 66 to 163 s each on 16 vCPUs (AMD EPYC, Intel Xeon, Intel Xeon 6975P-C).", "RPBE single point in our DFT code, with a search for lower electronic states, 3 runs (96 to 99 atoms): 40 to 153 s each on 16 vCPUs (AMD EPYC, Intel Xeon).", "HSE06-D3(BJ) single point in our DFT code, with a search for lower electronic states (96 atoms): 20 s on one H100.", "ωB97M-V single point in our DFT code, with a search for lower electronic states, 3 runs (96 to 99 atoms): 44 to 65 s each on one H100.", "rev-vdW-DF2 single points on 4 structures in our DFT code, with a search for lower electronic states (109 atoms): 1,210 s on 16 vCPUs (Intel Xeon).", "RPBE single points on 4 structures in our DFT code, with a search for lower electronic states (109 atoms): 399 s on 16 vCPUs (AMD EPYC 9755).", "HSE06-D3(BJ) single points on 4 structures in our DFT code, with a search for lower electronic states (109 atoms): 71 s on one H100.", "ωB97M-V single points on 4 structures in our DFT code, with a search for lower electronic states (109 atoms): 203 s on one H100.", "r²SCAN+rVV10 force constants by finite differences in our DFT code, 5 runs (96 to 109 atoms): 417 to 2,022 s each on 16 vCPUs (AMD EPYC, AMD EPYC 9755, Intel Xeon).", "r²SCAN+rVV10 force constants by finite differences in our DFT code, 2 runs (10 to 13 atoms): 281 to 294 s each on 8 vCPUs (AMD EPYC, AMD EPYC 9755).", "search for bound states with the learned potential PET-MAD and D3(BJ) (109 atoms): 294 s on 16 vCPUs (AMD EPYC).", "HSE06-D3(BJ) single point in our DFT code, with a search for lower electronic states (96 atoms): 18 s on one H200.", "search for low forms with the learned potential PET-MAD and D3(BJ) (99 atoms): 1,041 s on 16 vCPUs (AMD EPYC).", "HSE06-D3(BJ) single point in our DFT code, with a search for lower electronic states (99 atoms): 619 s on 16 vCPUs (AMD EPYC).", "a run of our DFT code that needed more memory (99 atoms): 975 s on 16 vCPUs (AMD EPYC).", "r²SCAN+rVV10 relaxation of a molecule in our DFT code, with the learned potential OrbMol-v2 choosing the steps, 2 runs (10 to 13 atoms): 19 to 20 s each on 16 vCPUs (AMD EPYC).", "a run of our DFT code that needed more memory, 2 runs (10 to 13 atoms): 31 to 33 s each on 8 vCPUs (AMD EPYC).", "ωB97M-V single point of a molecule in our DFT code, with a search for lower electronic states, 2 runs (10 to 13 atoms): 17 to 19 s each on one H200."]}